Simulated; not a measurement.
{"material": "amorphous Ge₄₀Te₅₃S₇", "nominal_atomic_percent": {"Ge": 40.0, "S": 7.0, "Te": 53.0}, "how_its_cells_were_made": "A learned potential (a NEP) cooled 6 melts of about 100 atoms (starting temperature 1200 K) at 0.7 to 2.1 K/ps, under 0.3 GPa, and another, PET-MAD, annealed them. VASP, in r²SCAN+rVV10 without spin, then relaxed each glass's atoms and volume at 0 K. The melts were cooled under a load, which was chosen to bring six trial glasses near their measured densities. So fast a quench leaves more disorder than a real glass has, and the composition may really crystallise or unmix.", "cell": "Number 3 of 6. One cell's values scatter about the glass's.", "atoms_in_the_cell": {"Ge": 40, "S": 7, "Te": 53}, "structure": {"method": "A learned potential's quench, last relaxed in r²SCAN+rVV10 by our DFT code.", "cubic_cell_side_angstrom": 14.732, "positions_angstrom": {"Ge": [[7.96, 11.43, 3.46], [5.4, 13.56, 8.56], [7.05, 4.0, 10.69], [13.81, 12.52, 2.5], [0.44, 11.45, 9.33], [12.8, 14.43, 14.05], [9.16, 14.23, 0.88], [3.59, 3.38, 3.8], [1.22, 3.47, 7.75], [4.61, 13.7, 0.43], [10.83, 0.01, 4.03], [8.68, 10.97, 8.52], [9.19, 1.94, 13.0], [4.13, 9.75, 12.82], [0.11, 7.22, 6.6], [10.08, 4.28, 12.75], [11.58, 8.64, 8.8], [7.26, 8.67, 5.85], [1.69, 14.32, 7.22], [9.82, 3.09, 1.9], [6.6, 10.74, 1.4], [12.9, 8.51, 2.2], [2.11, 0.17, 3.74], [10.43, 8.99, 2.28], [13.09, 4.05, 9.55], [9.67, 8.04, 6.0], [2.22, 11.0, 0.75], [12.9, 0.2, 9.05], [0.49, 9.56, 10.94], [1.95, 13.51, 9.55], [3.93, 4.53, 13.13], [4.15, 6.39, 6.19], [2.04, 2.55, 1.08], [4.06, 2.34, 8.12], [11.67, 12.74, 9.69], [1.22, 6.21, 0.74], [0.2, 3.43, 12.91], [6.91, 8.44, 0.15], [3.97, 9.94, 8.45], [8.75, 0.14, 9.27]], "S": [[3.51, 0.67, 6.59], [10.13, 10.74, 3.66], [0.51, 3.55, 9.99], [8.17, 5.33, 12.11], [3.84, 12.01, 9.53], [13.25, 11.74, 8.25], [4.81, 4.31, 5.5]], "Te": [[12.89, 6.3, 3.64], [7.11, 12.77, 14.44], [3.42, 8.53, 0.27], [0.87, 6.06, 4.17], [14.32, 1.17, 7.01], [12.85, 13.29, 4.8], [0.03, 10.1, 3.13], [7.84, 1.96, 0.57], [6.63, 9.33, 12.35], [9.63, 6.85, 3.6], [13.89, 7.64, 9.7], [4.58, 0.99, 3.17], [12.15, 5.54, 11.59], [7.39, 12.74, 10.26], [11.94, 12.27, 0.72], [6.36, 7.76, 3.56], [3.28, 12.22, 13.15], [14.38, 3.89, 0.83], [2.97, 8.58, 10.72], [3.82, 4.68, 1.55], [7.01, 1.56, 11.63], [10.48, 10.15, 10.58], [1.55, 5.82, 12.75], [7.98, 3.83, 8.24], [4.37, 11.85, 2.45], [14.44, 10.09, 13.46], [10.66, 2.0, 5.74], [13.5, 7.6, 14.52], [6.16, 7.19, 7.68], [10.4, 5.22, 0.49], [13.83, 12.77, 12.08], [11.28, 2.18, 9.62], [1.52, 10.12, 7.32], [1.11, 2.6, 4.27], [11.53, 9.81, 6.46], [2.26, 6.26, 7.98], [13.59, 4.73, 6.99], [6.72, 11.23, 5.81], [3.79, 8.31, 4.44], [0.1, 0.4, 10.95], [10.14, 6.53, 8.08], [8.21, 14.08, 3.6], [4.02, 0.52, 10.23], [10.02, 13.11, 7.46], [1.82, 12.67, 5.22], [9.52, 9.26, 14.62], [6.88, 1.38, 7.57], [0.95, 14.11, 1.42], [2.66, 2.1, 13.18], [4.67, 4.93, 10.52], [10.36, 14.38, 12.77], [11.78, 1.36, 1.96], [8.71, 3.22, 4.29]]}}, "density": {"method": "The volume that VASP's r²SCAN+rVV10 gave after the learned potential's quench.", "known_error": "It was about 4% under the measured density in 32 chalcogenide glasses and films.", "g_per_cm3": 5.14}, "thermal_conductivity": {"method": "Calculated by the harmonic theory of Allen and Feldman, in r²SCAN+rVV10 without spin, by our plane-wave PAW DFT code. That relaxed the cell's atoms again at its volume, to 0.003 eV/Å, and found its force constants by perturbation theory, at 300 eV and Γ. They were interpolated to 4×4×4 wavevectors. The long-ranged forces of the Born charges are left out in this cell, where the filled and empty levels at that k-point, which may be a defect's, lie within 0.5 eV, and the levels there are smeared by 0.05 eV. A mode's diffusivity sums its couplings to the others by the heat flux, and we gave that sum's delta function a Gaussian's standard deviation of 0.33 meV, which is four spacings of the lower half of the modes. The modes have Bose–Einstein statistics, and the structure is frozen at every temperature. Anharmonicity, the long free paths of sound waves, any electrons' heat and a film's interfaces are left out.", "known_error": "It usually reads low, and it failed its check on changes. For about 35 chalcogenide glasses and films at room temperature, it gave a median of about 0.75 of the measured value, and 0.6 to 1.15 for eight in ten. Most bulk selenides read about 0.7, as did Ge₂Sb₂Te₅, the best-measured film, while one laboratory's films and two Te-rich glasses mostly read high. It followed the changes among bulk Ge–Ga–Se glasses, but among like tellurides it did worse than assuming none. Other temperatures are unchecked, and many such glasses soften or crystallise below 600 K.", "at_300_k_w_per_m_k": 0.131, "along_x_y_and_z_at_300_k_w_per_m_k": [0.139, 0.127, 0.127], "by_temperature_w_per_m_k": {"100 K": 0.122, "150 K": 0.127, "200 K": 0.129, "250 K": 0.13, "300 K": 0.131, "400 K": 0.132, "500 K": 0.132, "600 K": 0.132}}, "notes_on_the_results": {"remarks": ["1 of the 6 melts showed Bragg peaks at first, and ended amorphous only when cooled again, faster."]}, "run_times": ["r²SCAN+rVV10 relaxation, perturbation theory and Allen–Feldman sums in our DFT code (100 atoms): 1,189 s on 16 vCPUs (AMD EPYC)."]}